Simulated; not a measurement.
{"material": "amorphous SiO₂/largely crystalline HfO₂ with an oxide layer of La, at 3.6×10¹⁴ cations/cm²", "family": "thinner and thicker dipole layers between amorphous silica and largely crystalline hafnia", "design": {"dopant": "La", "codopant": null, "share": 50, "cations": 4}, "added_cations_1e14_per_cm2": {"La": 3.63}, "method": "Learned potentials made this structure. NEP89 quenched the two films, and PET-MAD relaxed them, and then, with every mass set to 25 u, melted the middle of the stack at 5000 K, held it at 3200 K for 4.5 ps, cooled it to 1400 K in 9 ps and then to 100 K, and relaxed it. r²SCAN at 500 eV (PAW, Γ point, dipole correction) then relaxed it for up to 12 steps, towards 0.12 eV/Å. Atoms tagged 0 stayed where the potentials put them, and those tagged 2 moved as one body. The undoped stacks' and crystalline oxides' values were calculated beforehand in the DFT code, with the same PAW files. A threshold shift is the vacuum step of a blank, which is the same stack with a layer of HfO₂, less this stack's. The blank's layer has as many cations as this one. What HSE06 adds to the blank is taken from a blank with eight. No cell was tested for whether bonds still join the silica to the hafnia.", "check_against_measurements": "At this dose the method failed its check. With La, Al and Y, mean shifts from the blank were 0.165 V off, where predicting no shift gives 0.166, though the three came out in the measured order. From the stack with no layer, which wasn't the check's zero, they were 0.05 V off. The measured values were interpolated or scaled from other doses, and the other elements and quantities are unchecked at this one. Measured with La alone, in other stacks: −55 mV for each 10¹⁴/cm² (Suarez-Segovia et al., IEEE Electron Device Letters), and −0.35 V from a cap of unknown dose (Sato et al., VLSI Symposium 2008).", "limits": "There is no silicon channel, gate metal or fixed charge, and the layer was put at the interface by hand. The potentials have no explicit long-range electrostatics. PET-MAD's energies favour large dipoles more than r²SCAN's do, so it probably exaggerates differences between layers. The slab's free faces can set its gap. The melt's height is fixed by an assumed volume for each oxide, which the added thickness mostly repeats.", "note": "This is one small glass. Its step scatters from glass to glass by 0.6 to 1.2 V, depending on the layer, so only the mean of many is a prediction. A state's shares are as the DFT code divides it among the atoms, and another division would give other shares.", "zero_of_the_shifts": "The blank only adds HfO₂ to HfO₂, which should shift nothing, yet its vacuum step lies 0.21 ± 0.05 V from that of the stack with no layer, for an unknown cause. So the zero of these shifts is unsure by about that much, and those from the blank were mostly more negative than the measured ones.", "threshold_shift_of_all_cells_V": {"mean": -0.358, "standard_error": 0.069, "cells": 128, "mean_from_the_stack_with_no_layer": -0.145}, "r2SCAN": {"vacuum_step_hafnia_less_silica_eV": -0.706, "slab_gap_eV": 4.072, "highest_filled_state_shares": {"O": 0.91, "Si": 0.0, "Hf": 0.08, "La": 0.0}, "lowest_empty_state_shares": {"O": 0.39, "Si": 0.01, "Hf": 0.56, "La": 0.04}, "threshold_shift_V": -0.377, "largest_force_left_eV_per_angstrom": 0.089, "dopants": {"La": {"effective_coordination_number": 5.6, "oxygen_bond_angstrom": 2.432, "share_of_its_oxygens_on_Si": 0.3, "share_of_its_oxygens_on_Hf": 0.75}}, "Si_O_Si_bridges": 44, "oxygens_on_one_Si": 8, "O_O_bonds": 0}, "structure_from_the_learned_potentials": {"cell_angstrom": [10.5, 10.5, 28.0], "elements": "O O Si Si Si Si O Si O O O Si O O O O O O O O Si Si Si Si O O O O O O O Si O O O O O O Si O Si O O O Si Si Si Si O O Si Si Si O O O Si O O O O O O Si Si Si O O O O O O Hf O O O Hf O Hf O O Hf Hf O Hf O O O O Hf O Hf Hf O O O O O O O O O O O O O O O O Hf O O Hf Hf O Hf O O O O Hf Hf Hf O Hf Hf Hf Hf O O O O O O Hf O O O O Hf Hf O O Hf La La O La O O O La O O", "tags": "0100001111100111010100100100001000100110110110111110111110110001001100001121112222212221222111221122212121111112122221121212122112112221121121211111111111", "positions_angstrom": [[1.488, 1.186, 6.942], [3.527, 1.248, 10.088], [5.208, 3.607, 6.286], [2.001, 6.512, 8.507], [0.108, 1.765, 7.637], [2.524, 10.424, 6.716], [9.481, 3.566, 11.208], [7.852, 1.051, 11.951], [3.724, 3.255, 11.823], [5.907, 3.34, 15.008], [7.164, 2.372, 12.624], [10.142, 4.735, 7.937], [2.964, 9.984, 8.235], [9.887, 8.014, 11.773], [5.262, 9.516, 9.806], [0.035, 2.55, 15.029], [0.076, 7.246, 5.143], [1.382, 2.205, 11.515], [6.92, 10.474, 6.155], [7.838, 7.814, 13.324], [5.449, 0.636, 6.489], [6.545, 5.991, 6.428], [4.482, 4.674, 11.729], [3.738, 6.014, 6.151], [5.057, 3.62, 7.903], [6.866, 4.068, 10.004], [7.717, 6.801, 5.672], [5.443, 2.107, 5.809], [2.614, 6.814, 5.319], [1.752, 9.341, 5.784], [2.41, 7.033, 9.948], [5.653, 4.68, 8.966], [9.348, 0.839, 7.127], [1.266, 7.563, 7.511], [7.461, 8.346, 10.685], [9.539, 5.99, 7.116], [3.376, 6.123, 7.736], [3.596, 5.943, 12.208], [8.344, 4.564, 10.458], [9.103, 8.836, 6.258], [7.743, 9.275, 14.175], [0.075, 1.834, 9.275], [10.342, 3.314, 7.156], [9.455, 1.16, 11.666], [6.771, 3.646, 13.633], [9.23, 7.217, 6.072], [3.028, 1.802, 11.573], [0.558, 8.316, 12.88], [4.628, 5.062, 10.135], [9.048, 4.658, 9.058], [10.4, 2.177, 10.849], [4.172, 0.146, 9.114], [2.27, 6.592, 11.502], [8.141, 4.372, 14.126], [8.328, 5.91, 11.41], [2.028, 8.032, 12.238], [8.343, 7.535, 11.767], [7.96, 9.428, 8.352], [3.445, 0.741, 12.669], [7.246, 0.518, 10.535], [6.523, 4.466, 5.86], [3.907, 4.44, 5.723], [3.986, 0.092, 5.969], [6.941, 9.596, 9.746], [1.427, 7.761, 5.894], [8.323, 10.082, 6.925], [5.805, 4.619, 12.69], [1.071, 5.558, 11.71], [5.176, 6.732, 5.961], [1.083, 5.178, 8.547], [6.45, 5.825, 8.079], [5.37, 0.556, 8.108], [7.329, 1.357, 18.741], [8.913, 2.652, 18.534], [7.404, 4.158, 21.035], [3.587, 2.719, 17.082], [7.17, 6.466, 18.659], [9.126, 5.647, 19.05], [7.405, 7.939, 22.414], [0.409, 6.692, 20.832], [3.904, 4.164, 21.044], [5.655, 5.274, 21.318], [3.902, 7.942, 22.42], [0.202, 0.327, 17.067], [5.655, 0.03, 21.327], [0.404, 4.163, 21.044], [9.154, 1.393, 22.807], [6.994, 5.146, 17.045], [2.153, 1.398, 22.814], [3.904, 2.694, 22.438], [5.654, 1.395, 22.804], [1.962, 9.346, 17.674], [2.103, 6.779, 15.3], [7.589, 0.382, 17.095], [2.154, 9.09, 22.851], [2.154, 3.842, 22.857], [0.856, 3.069, 17.623], [0.097, 8.432, 18.166], [9.151, 3.838, 22.856], [0.407, 9.417, 21.034], [3.897, 1.445, 20.851], [1.7, 9.238, 15.58], [2.153, 6.648, 22.798], [0.15, 5.697, 16.678], [7.403, 1.44, 20.849], [5.792, 2.585, 18.292], [1.985, 4.77, 14.804], [5.511, 5.403, 19.245], [2.22, 7.214, 17.198], [5.296, 3.909, 16.856], [2.25, 1.321, 15.086], [3.892, 6.693, 20.834], [8.955, 9.467, 17.307], [0.406, 7.94, 22.419], [5.656, 9.086, 22.846], [2.154, 0.036, 21.332], [7.404, 9.413, 21.028], [5.519, 7.561, 17.905], [2.07, 0.586, 19.061], [3.903, 9.417, 21.034], [0.162, 1.582, 18.742], [0.404, 2.693, 22.439], [1.905, 3.095, 15.938], [9.156, 6.643, 22.786], [0.477, 6.48, 18.509], [9.154, 5.274, 21.318], [2.154, 5.28, 21.323], [4.054, 1.215, 18.527], [5.648, 0.211, 19.242], [5.657, 3.84, 22.857], [0.499, 9.867, 13.284], [3.73, 10.364, 17.124], [5.652, 6.646, 22.785], [0.406, 1.445, 20.852], [7.404, 2.691, 22.435], [9.03, 9.562, 15.18], [9.13, 0.12, 19.19], [9.153, 9.083, 22.844], [0.474, 7.16, 14.068], [0.478, 0.385, 14.977], [9.156, 0.03, 21.327], [2.133, 5.504, 19.2], [7.403, 6.686, 20.83], [3.796, 6.704, 18.657], [10.433, 4.7, 13.375], [5.861, 7.059, 15.675], [6.311, 9.213, 14.903], [9.121, 4.075, 16.693], [7.712, 10.411, 13.055], [2.829, 8.387, 19.132], [8.002, 7.76, 17.331], [3.863, 10.084, 14.616], [3.795, 7.639, 14.777], [4.173, 5.518, 16.717]]}, "structure_after_r2SCAN": {"cell_angstrom": [10.5, 10.5, 28.0], "elements": "O O Si Si Si Si O Si O O O Si O O O O O O O O Si Si Si Si O O O O O O O Si O O O O O O Si O Si O O O Si Si Si Si O O Si Si Si O O O Si O O O O O O Si Si Si O O O O O O Hf O O O Hf O Hf O O Hf Hf O Hf O O O O Hf O Hf Hf O O O O O O O O O O O O O O O O Hf O O Hf Hf O Hf O O O O Hf Hf Hf O Hf Hf Hf Hf O O O O O O Hf O O O O Hf Hf O O Hf La La O La O O O La O O", "tags": "0100001111100111010100100100001000100110110110111110111110110001001100001121112222212221222111221122212121111112122221121212122112112221121121211111111111", "positions_angstrom": [[1.488, 1.186, 6.942], [3.488, 1.235, 10.058], [5.208, 3.607, 6.286], [2.001, 6.512, 8.507], [0.108, 1.765, 7.637], [2.524, 10.424, 6.716], [9.358, 3.425, 11.157], [7.694, 0.926, 11.874], [3.561, 3.208, 11.707], [5.57, 2.971, 14.88], [6.937, 2.218, 12.515], [10.142, 4.735, 7.937], [2.964, 9.984, 8.235], [9.712, 7.851, 11.576], [5.188, 9.454, 9.755], [-0.386, 2.246, 14.856], [0.076, 7.246, 5.143], [1.262, 2.061, 11.502], [6.92, 10.474, 6.155], [7.6, 7.606, 13.108], [5.449, 0.636, 6.489], [6.545, 5.991, 6.428], [4.331, 4.607, 11.678], [3.738, 6.014, 6.151], [5.057, 3.62, 7.903], [6.818, 3.929, 9.917], [7.717, 6.801, 5.672], [5.443, 2.107, 5.809], [2.614, 6.814, 5.319], [1.752, 9.341, 5.784], [2.331, 7.009, 9.975], [5.653, 4.68, 8.966], [9.348, 0.839, 7.127], [1.266, 7.563, 7.511], [7.312, 8.187, 10.51], [9.539, 5.99, 7.116], [3.376, 6.123, 7.736], [3.418, 5.84, 12.185], [8.278, 4.425, 10.387], [9.103, 8.836, 6.258], [7.446, 9.037, 13.962], [0.02, 1.772, 9.263], [10.342, 3.314, 7.156], [9.305, 1.052, 11.635], [6.475, 3.409, 13.578], [9.23, 7.217, 6.072], [2.909, 1.736, 11.526], [0.279, 8.14, 12.782], [4.629, 5.078, 10.132], [9.028, 4.62, 9.027], [10.291, 2.048, 10.84], [4.172, 0.146, 9.114], [2.076, 6.455, 11.483], [7.808, 4.15, 14.113], [8.177, 5.744, 11.343], [1.82, 7.844, 12.318], [8.174, 7.373, 11.592], [7.96, 9.428, 8.352], [3.332, 0.676, 12.612], [7.152, 0.438, 10.431], [6.523, 4.466, 5.86], [3.907, 4.44, 5.723], [3.986, 0.092, 5.969], [6.864, 9.518, 9.666], [1.427, 7.761, 5.894], [8.323, 10.082, 6.925], [5.602, 4.505, 12.692], [0.88, 5.425, 11.637], [5.176, 6.732, 5.961], [1.083, 5.178, 8.547], [6.45, 5.825, 8.079], [5.37, 0.556, 8.108], [6.801, 0.768, 18.441], [8.388, 2.069, 18.337], [6.864, 3.596, 20.73], [3.075, 2.479, 16.993], [6.676, 6.003, 18.392], [8.622, 5.133, 18.765], [6.865, 7.377, 22.109], [-0.131, 6.13, 20.528], [3.364, 3.602, 20.74], [5.115, 4.713, 21.014], [3.362, 7.38, 22.115], [-0.232, -0.146, 16.818], [5.115, -0.531, 21.022], [-0.136, 3.601, 20.74], [8.614, 0.831, 22.502], [6.551, 4.754, 16.778], [1.613, 0.836, 22.51], [3.364, 2.132, 22.133], [5.114, 0.833, 22.5], [1.509, 8.9, 17.374], [1.929, 6.563, 14.954], [7.124, -0.142, 16.775], [1.614, 8.528, 22.546], [1.614, 3.281, 22.553], [0.371, 2.565, 17.482], [-0.337, 7.914, 17.836], [8.611, 3.276, 22.551], [-0.133, 8.855, 20.73], [3.357, 0.883, 20.547], [1.431, 8.912, 15.29], [1.613, 6.086, 22.493], [-0.321, 5.002, 16.42], [6.863, 0.878, 20.544], [5.347, 2.063, 17.969], [1.62, 4.534, 14.572], [4.986, 4.801, 18.859], [1.708, 6.735, 16.851], [4.84, 3.583, 16.73], [1.877, 1.125, 14.988], [3.352, 6.131, 20.529], [8.539, 8.978, 17.027], [-0.134, 7.378, 22.114], [5.116, 8.524, 22.541], [1.614, -0.526, 21.027], [6.864, 8.851, 20.723], [5.079, 7.1, 17.715], [1.562, 0.05, 18.813], [3.363, 8.855, 20.73], [-0.342, 1.066, 18.495], [-0.136, 2.131, 22.134], [1.427, 2.903, 15.823], [8.616, 6.081, 22.482], [-0.028, 5.942, 18.174], [8.614, 4.712, 21.014], [1.614, 4.718, 21.018], [3.54, 0.837, 18.308], [5.095, -0.288, 18.956], [5.117, 3.278, 22.552], [0.184, 9.704, 13.091], [3.27, 10.034, 16.889], [5.112, 6.084, 22.48], [-0.134, 0.883, 20.547], [6.864, 2.129, 22.13], [8.734, 9.203, 14.957], [8.613, -0.466, 18.896], [8.613, 8.522, 22.54], [0.106, 6.961, 13.934], [0.149, 0.164, 14.801], [8.616, -0.532, 21.023], [1.63, 5.008, 18.869], [6.863, 6.125, 20.526], [3.306, 6.22, 18.318], [10.081, 4.621, 13.344], [5.626, 6.702, 15.394], [6.003, 8.917, 14.64], [8.573, 3.489, 16.509], [7.492, 10.247, 12.925], [2.409, 7.908, 18.779], [7.549, 7.286, 17.052], [3.606, 9.878, 14.496], [3.63, 7.45, 14.622], [3.739, 5.192, 16.351]]}, "run_times": ["melt and quench of 2 cells with the learned potential PET-MAD, 64 runs (154 atoms): 1,943 to 4,357 s each on 4 vCPUs (AMD EPYC, Intel Xeon).", "r²SCAN relaxation, 128 runs (154 atoms): 103 to 865 s each on 16 vCPUs (AMD EPYC, Intel Xeon).", "HSE06 single point, 4 runs (154 atoms): 361 to 417 s each on 16 vCPUs (AMD EPYC)."]}